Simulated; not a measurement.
{"formula": "Ta2O5", "space_group": "Pbam", "property": "elastic stiffness", "method": {"name": "r²SCAN, from the stresses under strains of about 1% with the atoms relaxed, at 0 K", "program": "dft", "known_error": "In our tests of r²SCAN on semiconductors and insulators without moments, the bulk modulus was typically 6% from the measured one (167 crystals), and the shear modulus 4%, mostly too high (57)."}, "notes": ["The constants are the independent ones, in Voigt's notation, with x along a and y in the plane of a and b.", "The first three moduli are a polycrystal's, as Hill's means of Reuss's and Voigt's bounds, and they give the sound speeds and the Debye temperature. The hydrostatic bulk modulus is a single crystal's, in the limit of zero pressure. The minimum conductivity is Cahill's estimate of what vibrations alone would carry in the same solid fully disordered, at high temperature, and isn't the crystal's.", "An elastically stable crystal can still have unstable vibrations.", "The values leave out spin–orbit coupling.", "The remaining notes are on the crystal's structure and ground state.", "In a wide-gap oxide of Ti, V, Nb, Ta, Mo or W, the gap in r²SCAN is typically 0 to 15% below the measured edge of absorption, by our tests."], "caution": "Some of these results are doubtful; see the notes after them.", "structure": {"cell": {"a": 5.604, "b": 12.122, "c": 3.564}, "sites": [["Ta", "4g", 0.1473, 0.1424, 0], ["O", "2a", 0, 0, 0], ["O", "4g", 0.1173, 0.7718, 0], ["O", "4h", 0.2363, 0.6179, 0.5]], "relaxed_in": "r²SCAN", "starting_structure": "a calculated one from the Alexandria database"}, "values": {"bulk_modulus_GPa": 22.6, "shear_modulus_GPa": 22.1, "young_modulus_GPa": 50.1, "poisson_ratio": 0.13, "elastically_stable": true, "elastic_constants_GPa": {"C11": 48.0, "C12": 44.8, "C13": -38.8, "C22": 60.4, "C23": -31.4, "C33": 157, "C44": 30.2, "C55": 7.1, "C66": 31.8}, "density_g_per_cm3": 6.06, "hydrostatic_bulk_modulus_GPa": 21.4, "bulk_modulus_bounds_GPa": [21.4, 23.8], "shear_modulus_bounds_GPa": [11.1, 33.2], "universal_anisotropy_index": 10, "bulk_over_shear_modulus": 1.02, "young_moduli_along_x_y_z_GPa": [13.1, 18.4, 124], "linear_compressibilities_along_x_y_z_per_TPa": [32.6, -0.14, 14.4], "longitudinal_sound_speed_km_per_s": 2.93, "transverse_sound_speed_km_per_s": 1.91, "mean_sound_speed_km_per_s": 2.1, "debye_temperature_K": 241, "minimum_lattice_thermal_conductivity_W_per_m_K": 0.56}, "measured": ["Measured on Ta2O5 (phase not stated): Poisson's ratio 0.23 (deposited film).", "Measured on Ta2O5 (phase not stated): Poisson's ratio 0.29 (film).", "Measured on Ta2O5 (phase not stated): Young's modulus 119 GPa (film, e-beam deposited on Co-Cr substrate).", "Measured on Ta2O5 (phase not stated): Young's modulus 117 GPa (solid (dense) thin film).", "Measured on Ta2O5 (orthorhombic): density 8.02 g/cm³ (theoretical density).", "Measured on Ta2O5 (phase not stated): density 8.2 g/cm³ (given as specific gravity).", "Measured on Ta2O5 (phase not stated): longitudinal speed of sound 4.8 km/s (textured sputtered film, surface acoustic waves).", "Measured on Ta2O5 (phase not stated): longitudinal speed of sound 4.8 km/s (textured polycrystalline sputtered film).", "Measured on Ta2O5 (phase not stated): shear modulus 58 GPa (effective C44 of textured sputtered film, surface acoustic waves).", "Measured on Ta2O5 (phase not stated): transverse speed of sound 2.6 km/s (textured sputtered film, surface acoustic waves).", "Measured on Ta2O5 (phase not stated): transverse speed of sound 2.6 km/s (textured polycrystalline sputtered film)."], "ground_state": {"method": "r²SCAN", "program": "dft", "energy_above_hull_meV_per_atom": 114, "magnetic_order": "none"}, "notes_on_the_results": {"notes": ["The crystal is so anisotropic that its polycrystal's shear modulus, and what follows from that, is only a rough guide.", "The remaining notes are on the crystal's structure and ground state.", "The crystal lies 114 meV per atom above another structure of this formula, one built by analogy with a form of Nb₂O₅, in space group C2/c.", "Another structure of this formula, one from the Materials Project in space group C2/m, lies 101 meV per atom below the crystal."]}, "run_times": {"this_property": ["r²SCAN relaxation in a fixed cell for the elastic constants, 7 runs (14 atoms, 80 k-points): from 7 s (1 step) to 14 s (6 steps) on 16 vCPUs (AMD EPYC), summing to 85 s."]}}